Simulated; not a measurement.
{"formula": "YHfZr2N4", "space_group": "R3m", "property": "orbital make-up of the electronic states", "method": {"name": "r²SCAN, with Löwdin's projections of the states", "program": "our DFT code", "known_error": "In our tests on 61 crystals, our DFT code and VASP agreed within 0.05 eV on a centre and 1 point on a share nine times in ten, but another choice of orbitals often changes a share by 10 to 60% of itself, and typically moves a centre by 0.1 eV, or by 0.3 for an early metal's d and 0.7 for a metal's p."}, "notes": ["Our DFT code projects the states on free atoms' orbitals, made orthogonal by Löwdin's method, and our own script averages over energy, so counts and shares are approximate.", "A shell's centre is the mean energy of the middle 80% of its filled states, over all its element's atoms, and its marks are the means around their 10% and 90% points. Its count includes its share of the bonds, so a formally empty shell has one too.", "What a shell has below the lowest energy that is counted, as in the 2s bands of N, O and F, is left out, so its count can be short.", "Energies are from the Fermi level, and states are counted down to −12 eV. A shell may have gaps between its marks, so its centre is a mean and needn't be a level. Weight in a distant band can pull a mark far out, and the centre too.", "Densities of states are of both spins, and are converged to about 5%, except beside narrow peaks and in dips. Those at the Fermi level are averaged over about 0.1 eV, so beside a steep edge they take in its tail.", "The rest of the states lies in shells that aren't named, such as most elements' outer s, or in no orbital, as between the atoms. Most metals' empty p shells aren't projected on, so their neighbours' counts and shares take in part of that weight.", "The d shell of Y is wide enough to take in part of the neighbours' states, so its weight in the filled states and at the Fermi level can be too high.", "These states are calculated without spin–orbit coupling, which would split Hf 5d."], "structure": {"cell": {"a": 3.272, "c": 32.263}, "sites": [["Y", "3a", 0, 0, 0], ["Hf", "3a", 0, 0, 0.2478], ["Zr", "3a", 0, 0, 0.4999], ["Zr", "3a", 0, 0, 0.7521], ["N", "3a", 0, 0, 0.1259], ["N", "3a", 0, 0, 0.3788], ["N", "3a", 0, 0, 0.6194], ["N", "3a", 0, 0, 0.8757]], "relaxed_in": "r²SCAN", "starting_structure": "a calculated one, made by putting other elements into a structure from the Materials Project or the Crystallography Open Database and relaxing it with the learned potential PET-OMat"}, "values": {"filled_shells": {"Y 4d": {"electrons_per_atom": 1.7, "centre_eV": -4.02, "lower_mark_eV": -6.1, "upper_mark_eV": -0.6}, "Hf 5d": {"electrons_per_atom": 2.2, "centre_eV": -4.71, "lower_mark_eV": -6.9, "upper_mark_eV": -0.7}, "Zr 4d": {"electrons_per_atom": 2.4, "centre_eV": -4.2, "lower_mark_eV": -6.6, "upper_mark_eV": -0.5}, "N 2p": {"electrons_per_atom": 4.1, "centre_eV": -5.03, "lower_mark_eV": -6.6, "upper_mark_eV": -3.5}}, "states_at_the_fermi_level_per_eV_per_atom": 0.29, "mean_states_per_eV_per_atom_in_ranges_from_the_fermi_level": {"−1.5 to 0 eV": 0.19, "−0.3 to 0 eV": 0.28, "0 to 0.3 eV": 0.29, "0 to 1.5 eV": 0.34}, "shares_at_the_fermi_level_percent": {"Zr 4d": 51, "Hf 5d": 17, "N 2p": 16, "Y 4d": 13, "the rest": 3}, "states_at_the_fermi_level_per_eV_per_atom_of_its_element": {"Y 4d": 0.29, "Hf 5d": 0.39, "Zr 4d": 0.58, "N 2p": 0.092}}, "ground_state": {"method": "r²SCAN", "program": "our DFT code", "energy_above_hull_meV_per_atom": 25, "magnetic_order": "none"}, "notes_on_the_results": {"notes": ["Within 1.5 eV of the Fermi level the density of states, per eV and atom and averaged over about 0.1 eV, is highest (0.40) at +1.25 eV. Within 1.5 eV of the Fermi level it is lowest (0.11) at the lower end of that range."]}, "run_times": {"this_property": ["Our DFT code, r²SCAN single point with density of states (8 atoms, 13×13×13 k-mesh, 23×23×23 k-mesh for the density of states): 59 s on 16 vCPUs (AMD EPYC)."]}}